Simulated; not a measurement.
{"formula": "K2Pt(CN)4I2", "space_group": "P2_1/c", "property": "elastic stiffness", "method": {"name": "r²SCAN, from the stresses under strains of about 1% with the atoms relaxed, at 0 K", "program": "dft", "known_error": "In our tests of r²SCAN on semiconductors and insulators without moments, the bulk modulus was typically 6% from the measured one (167 crystals), and the shear modulus 4%, mostly too high (57)."}, "notes": ["The constants are the independent ones, in Voigt's notation, with x along a and y in the plane of a and b.", "The first three moduli are a polycrystal's, as Hill's means of Reuss's and Voigt's bounds, and they give the sound speeds and the Debye temperature. The hydrostatic bulk modulus is a single crystal's, in the limit of zero pressure. The minimum conductivity is Cahill's estimate of what vibrations alone would carry in the same solid fully disordered, at high temperature, and isn't the crystal's.", "An elastically stable crystal can still have unstable vibrations.", "The values leave out spin–orbit coupling.", "The remaining notes are on the crystal's structure and ground state.", "In our tests on compounds of Rh, Ir, Pd, Pt or Au with oxygen or a halogen, the gap in r²SCAN was typically 30 to 50% narrower than HSE06's, which may itself be too wide."], "structure": {"cell": {"a": 7.28, "b": 9.238, "c": 8.955, "beta": 107.71}, "sites": [["K", "4e", 0.47, 0.2118, 0.617], ["Pt", "2a", 0, 0, 0], ["C", "4e", 0.1996, 0.0419, 0.2049], ["C", "4e", 0.2012, 0.0403, 0.8943], ["N", "4e", 0.3218, 0.0668, 0.3197], ["N", "4e", 0.3225, 0.0674, 0.8398], ["I", "4e", 0.1042, 0.7176, 0.0304]], "relaxed_in": "r²SCAN", "starting_structure": "a measured one from the Crystallography Open Database"}, "values": {"bulk_modulus_GPa": 12.7, "shear_modulus_GPa": 8.1, "young_modulus_GPa": 20.1, "poisson_ratio": 0.24, "elastically_stable": true, "elastic_constants_GPa": {"C11": 26.7, "C12": 6.5, "C13": 12.6, "C22": 14.7, "C23": 6.8, "C33": 30.4, "C44": 9.2, "C55": 10.9, "C66": 7.9, "C15": -2.9, "C25": 1.9, "C35": 3.8, "C46": -0.9}, "density_g_per_cm3": 3.65, "hydrostatic_bulk_modulus_GPa": 11.6, "bulk_modulus_bounds_GPa": [11.6, 13.7], "shear_modulus_bounds_GPa": [7.6, 8.7], "universal_anisotropy_index": 0.89, "bulk_over_shear_modulus": 1.56, "young_moduli_along_x_y_z_GPa": [18.3, 12.2, 21.4], "linear_compressibilities_along_x_y_z_per_TPa": [15.5, 55.5, 15.4], "longitudinal_sound_speed_km_per_s": 2.54, "transverse_sound_speed_km_per_s": 1.49, "mean_sound_speed_km_per_s": 1.65, "debye_temperature_K": 175, "minimum_lattice_thermal_conductivity_W_per_m_K": 0.39}, "ground_state": {"method": "r²SCAN", "program": "dft", "energy_above_hull_meV_per_atom": 295, "magnetic_order": "none"}, "run_times": {"this_property": ["r²SCAN relaxation in a fixed cell for the elastic constants, 9 runs (26 atoms, 36 k-points): from 19 s (3 steps) to 51 s (5 steps) on 16 vCPUs (Intel Xeon), summing to 5.7 min."]}}